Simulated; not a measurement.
{"formula": "Ti6PtSn", "space_group": "Pm-3", "property": "a calculation that gave no result", "of": {"calculation": "magnetocrystalline anisotropy", "settings": {"functional": "r2SCAN", "self-consistent": false}}, "method": {"name": "magnetocrystalline anisotropy, for the crystal as relaxed in r²SCAN", "program": "dft"}, "caution": "The crystal's structure or ground state is in some doubt; see the notes after the results.", "structure": {"cell": {"a": 5.119}, "sites": [["Ti", "6f", 0.2396, 0, 0.5], ["Pt", "1a", 0, 0, 0], ["Sn", "1b", 0.5, 0.5, 0.5]], "relaxed_in": "r²SCAN", "starting_structure": "a calculated one from the Open Quantum Materials Database"}, "ground_state": {"method": "r²SCAN", "program": "dft", "energy_above_hull_meV_per_atom": 24, "magnetic_order": "ferromagnetic", "kind_of_order_is_decided_in_this_method": false}, "notes_on_the_results": {"notes": ["No orbital moments are given, since the spins' response to spin–orbit coupling could not be solved. By its cubic symmetry the crystal has no anisotropy of second order.", "The remaining notes are on the crystal's structure and ground state.", "The magnetic order is undecided, since the lowest states are too close to rank with confidence. DFT often gives a metal weak moments that the real one lacks, so this one's may not be real."]}, "run_times": {"this_calculation": ["r²SCAN single point with force-theorem magnetic anisotropy, stopped by an error (8 atoms, 250 k-points, spin-polarised): 15 s on 16 vCPUs (AMD EPYC)."]}}